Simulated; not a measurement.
{"formula": "Sr2TiWO6", "space_group": "P-1", "property": "band gap", "method": {"name": "HSE06, without phonons or spin–orbit coupling", "program": "dft", "known_error": "In our tests HSE06 left no gap in two magnets that are measured to have one of about 1 eV or more."}, "notes": ["The calculation keeps the crystal's symmetry, so it could miss a gap that needs orbitals or charges to order, or atoms to pair.", "Spin–orbit coupling, which is left out, can open a gap in a partly filled 4d or 5d shell.", "An atomic sphere holds only a third to three quarters of a 4d or 5d ion's spin.", "The remaining notes are on the crystal's structure and ground state.", "The gap in r²SCAN+U may be too narrow, but a U on Mo or W can also open a gap in a crystal that is really a metal.", "The magnetic orders were compared without spin–orbit coupling, which is strong on W, and can change which is lowest.", "r²SCAN+U can choose the wrong magnetic order, or give one to a crystal that really has none.", "With a U, an order of the d orbitals can distort a crystal far more than it really does."], "caution": "The crystal's structure or ground state is in some doubt; see the notes after the results.", "structure": {"cell": {"a": 5.547, "b": 5.547, "c": 5.594, "alpha": 60.62, "beta": 60.68, "gamma": 89.94}, "sites": [["Sr", "2i", 0.2504, 0.7488, 0.5001], ["Ti", "1a", 0, 0, 0], ["W", "1e", 0.5, 0.5, 0], ["O", "2i", 0.209, 0.2799, 0.0071], ["O", "2i", 0.2373, 0.252, 0.5132], ["O", "2i", 0.2902, 0.7937, 0.9867]], "relaxed_in": "r²SCAN+U (U = 1.4 eV on Ti and 3 eV on W)", "starting_structure": "a calculated one from the Alexandria database"}, "values": {"band_gap_eV": 0.0, "sizes_of_the_largest_moments_within_atomic_spheres_μB": {"W": 0.72}}, "ground_state": {"method": "r²SCAN+U", "program": "dft", "energy_above_hull_meV_per_atom": 45, "band_gap_eV": 0.31, "band_gap_with_spin_orbit_eV": 0.3, "magnetic_order": "antiferromagnetic"}, "notes_on_the_results": {"notes": ["The valence and conduction bands overlap, by at least 0.26 eV.", "The remaining notes are on the crystal's structure and ground state.", "The crystal's relaxation began in space group C2/m with 10 atoms in the primitive cell, and didn't keep that symmetry.", "The lowest calculated mixture of competing phases rests on the fitted energy of W, with which that metal's compounds are usually off by 0.1 eV for each of its atoms, and seldom by over 0.3. Alloys and other metal-rich compounds of W are left out in r²SCAN+U, and one of them might lower the mixture."]}, "run_times": {"this_property": ["HSE06 single point with band energies, 2 runs (20 atoms, 32 k-points, bands at 1 k-point, spin-polarised): 39 to 49 s each on 16 vCPUs (AMD EPYC).", "PBEsol+U single point, 2 runs (20 atoms, 12 k-points, spin-polarised): 10 s each on 4 vCPUs (AMD EPYC).", "PBEsol+U search for the lowest filling of the orbitals (20 atoms, 12 k-points, spin-polarised, light settings): 51 s on 4 vCPUs (AMD EPYC).", "Together these used 28 vCPU-minutes."]}}